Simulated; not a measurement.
{"formula": "CaAu5Al", "space_group": "I-4m2", "property": "optical response and colour of a metal", "method": {"name": "r²SCAN", "program": "dft", "known_error": "In our tests on 21 metals, its reflectance near 633 nm missed the measured one by 4 percentage points in the median, but by 19 to 28 in copper, TiN and AuAl₂, and in an earlier test by 38 in VN."}, "notes": ["The spectrum is that of independent particles, without local fields or spin–orbit coupling. The free electrons' damping isn't calculated, but taken as 0.1 eV. The transitions between bands are smeared by 0.1 eV, and their lifetimes, which would smooth peaks and dips, are left out.", "A reflectance is a flat surface's at normal incidence, and the colour is that of its mirror reflection in daylight. They and ε are means over polarisations. The film is free-standing and has that mean ε, and the sunlight is AM1.5G. The sphere is far smaller than the wavelength, and a value for a range is a mean over photon energy.", "r²SCAN puts the filled d bands of Au too high, so any transitions from them begin too low, in a true metal by some tenths of an eV.", "The lowest plasmon is taken as the first energy at which ε₁ rises through zero with an ε₂ under 2, or under 5 if that zero is sharp."], "values": {"unscreened_plasma_energy_of_free_electrons_eV": 4.96, "least_unscreened_plasma_energy_over_polarisations_eV": 4.83, "polarisation_of_plasmon_and_onset": "none, as they are those of the mean ε", "lowest_plasmon_eV": null, "interband_onset_eV": null, "reflectance_percent": {"450 nm": 54, "550 nm": 64, "633 nm": 65, "650 nm": 65}, "permittivity_at_633_nm": {"ε1": -9.1, "ε2": 17}, "interband_ε2": {"0.5 eV": 42, "0.75 eV": 48, "1 eV": 48, "1.25 eV": 30, "1.5 eV": 26, "2 eV": 17, "3 eV": 8.3, "5 eV": 5.4}, "plasmonic_quality_−ε1/ε2_at_633_nm": 0.52, "colour_CIELAB": {"L*": 84, "a*": -3, "b*": 8, "C*": 8}, "sunlight_absorbed_by_an_opaque_piece_percent": 33, "daylight_through_a_10_nm_film_percent": 27, "width_of_hyperbolic_range_eV": 0.0, "absorption_of_a_small_sphere_in_water_um2_per_um3": {"400 to 700 nm": 22, "700 to 1350 nm": 4.3}, "mean_interband_ε2_from_800_to_2500_nm": 39}, "structure": {"cell": {"a": 7.071, "c": 5.288}, "sites": [["Ca", "2a", 0, 0, 0], ["Au", "2c", 0, 0.5, 0.25], ["Au", "8g", 0.3021, 0.3021, 0], ["Al", "2d", 0, 0.5, 0.75]], "relaxed_in": "r²SCAN", "starting_structure": "a calculated one, made by putting other elements into a structure from the Materials Project or the Crystallography Open Database and relaxing it with the learned potential PET-OMat"}, "ground_state": {"method": "r²SCAN", "program": "dft", "energy_above_hull_meV_per_atom": 13, "magnetic_order": "none"}, "notes_on_the_results": {"notes": ["The free electrons' plasma energy is 4.96 eV (5.0 across c and 4.8 along c). The mean ε₁ first rises through zero at 6.46 eV, but with an ε₂ of 3.7 that is too damped to count as a plasmon. With such a loss a zero counts only if its width is under a fifth of its energy, and this one's width is more than that energy. The mean ε has no plasmon up to 22 eV.", "The mean ε₂ of the transitions between bands is already over 1 at 0.3 eV, the lowest energy that is looked at, so no onset is given.", "At 633 nm, depending on the polarisation, it reflects 68% across c and 58% along c, a contrast of 10 points.", "The absorption of a small sphere of it in water has no strong, clear peak between 0.5 and 5 eV, but rises to 93 μm² per μm³ by 5 eV. The sphere's plasmon needs ε₁ near −3.5 and a small ε₂.", "From 6.25 eV to 6.86 eV, ε₁ is negative for one polarisation and positive for another, and that is the widest of several such stretches. But to count as hyperbolic it has to be larger in size than ε₂ in both, and no such range is 0.05 eV wide. Within that stretch it comes nearest at 6.78 eV, where ε is 0.41 + 4.1i across c and −0.42 + 4.0i along c."]}, "run_times": {"this_property": ["r²SCAN single point with independent-particle optics (7 atoms, 8×8×8 k-mesh, 44 empty bands, k·p interpolation between the k-points): 9.3 min on 4 vCPUs (AMD EPYC)."]}}